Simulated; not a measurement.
{"formula": "Fe4Ni15Cu", "space_group": "P4/mmm", "property": "electric field gradients and quadrupole couplings", "method": {"name": "r²SCAN", "program": "our DFT code", "known_error": "In our tests on 74 crystals, none a known magnet or with a U, 83 quadrupole couplings lay typically 10% from the measured ones, but small ones can be far off, and in four salts with nearly degenerate d orbitals Fe's Mössbauer splittings were mostly 1.6 to 3 times too large."}, "notes": ["The gradients are for atoms at rest. Vzz is the tensor's principal value of largest size. A coupling is the size of eQVzz/h, for the isotope's tabulated quadrupole moment Q (Stone, IAEA, INDC(NDS)-0833, 2021). A site's number counts its element's sites in the structure's order.", "The gradients are those of the magnetic state, whose order, uneven filling of the orbitals or slight distortion can give a site a gradient or an asymmetry that the structure's symmetry forbids. Where it makes a site's atoms differ, the largest is given. An NQR line leaves out the hyperfine field of that order, which would split it.", "The remaining notes are on the crystal's structure and ground state.", "r²SCAN puts the magnetic metals Cr, Fe and Co too low in energy beside many of their compounds, so one that has been made can seem unstable, most of all where that element is among its competing phases.", "r²SCAN can give a metal moments that are too large, or that the real one lacks, and can choose the wrong order."], "caution": "Some of these results are doubtful; see the notes after them.", "values": {"sites": {"Fe1": {"Vzz_1e21_V_per_m2": -0.11, "asymmetry": 0.0}, "Fe2": {"Vzz_1e21_V_per_m2": 0.01}, "Ni1": {"Vzz_1e21_V_per_m2": 1.21, "asymmetry": 0.0, "isotope": "61Ni", "quadrupole_coupling_size_MHz": 4.74, "highest_NQR_line_MHz": 2.37}, "Ni2": {"Vzz_1e21_V_per_m2": 0.95, "asymmetry": 0.12, "isotope": "61Ni", "quadrupole_coupling_size_MHz": 3.74, "highest_NQR_line_MHz": 1.87}, "Ni3": {"Vzz_1e21_V_per_m2": 0.92, "asymmetry": 0.0, "isotope": "61Ni", "quadrupole_coupling_size_MHz": 3.62, "highest_NQR_line_MHz": 1.81}, "Ni4": {"Vzz_1e21_V_per_m2": 1.0, "asymmetry": 0.0, "isotope": "61Ni", "quadrupole_coupling_size_MHz": 3.92, "highest_NQR_line_MHz": 1.96}, "Ni5": {"Vzz_1e21_V_per_m2": 1.18, "asymmetry": 0.21, "isotope": "61Ni", "quadrupole_coupling_size_MHz": 4.63, "highest_NQR_line_MHz": 2.33}, "Ni6": {"Vzz_1e21_V_per_m2": 1.13, "asymmetry": 0.06, "isotope": "61Ni", "quadrupole_coupling_size_MHz": 4.41, "highest_NQR_line_MHz": 2.21}, "Cu": {"Vzz_1e21_V_per_m2": 0.22, "asymmetry": 0.0, "Vzz_axis": "along c", "isotope": "63Cu", "quadrupole_coupling_size_MHz": 1.17, "highest_NQR_line_MHz": 0.583}}}, "structure": {"cell": {"a": 3.511, "c": 17.534}, "sites": [["Fe", "2g", 0, 0, 0.1979], ["Fe", "2g", 0, 0, 0.3996], ["Ni", "1c", 0.5, 0.5, 0], ["Ni", "2e", 0, 0.5, 0.5], ["Ni", "2h", 0.5, 0.5, 0.2002], ["Ni", "2h", 0.5, 0.5, 0.3999], ["Ni", "4i", 0, 0.5, 0.1006], ["Ni", "4i", 0, 0.5, 0.2997], ["Cu", "1a", 0, 0, 0]], "relaxed_in": "r²SCAN", "starting_structure": "a calculated one from the Alexandria database"}, "ground_state": {"method": "r²SCAN", "program": "our DFT code", "energy_above_hull_meV_per_atom": 8, "magnetic_order": "ferromagnetic"}, "notes_on_the_results": {"notes": ["By Löwdin's projections, Cu's d orbitals hold 9.74 electrons, and dxy + dx²−y² − (dxz + dyz)/2 − dz² is 0.00, with z along the axis of Vzz. These counts move charge from anions to cations, so they compare only between sites with like neighbours, and to about 0.03 electron. A positive imbalance makes Vzz more positive, but uneven p orbitals, which aren't counted, often outweigh it.", "The gradient at Ni1, Ni2, Ni3, Ni4, Ni5 and Ni6 is less sure than the known error says. In our repeats of gradients over 0.3 × 10²¹ V/m² that passed our other checks, our DFT code's and VASP's sizes differed by over a quarter at 17 of 48 sites of Ni and 12 of 44 of Ir, against 4% of all others.", "At Fe1, Fe2, Ni1, Ni2, Ni3, Ni4, Ni5 and Ni6, a coarser mesh of k-points may change the gradient by up to a quarter, or by 0.04 × 10²¹ V/m² where it is small.", "At Fe2 the asymmetry comes out as 0.00. Only Vzz is given as a value, and it shows only that the gradient is near zero, since in a metal so small a one may be mostly the k-mesh's noise."]}, "run_times": {"this_property": ["Our DFT code, r²SCAN single point with electric field gradients, 2 runs (20 atoms, spin-polarised): 71 s (392 k-points) and 2.6 min (900 k-points) on 16 vCPUs (Intel Xeon).", "Our DFT code, r²SCAN single point (20 atoms, 968 k-points, spin-polarised): 3.4 min on 16 vCPUs (Intel Xeon).", "Together these used 1.9 vCPU-hours."]}}